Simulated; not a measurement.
{"formula": "Nd2O2S", "space_group": "P-3m1", "property": "phonon spectrum", "method": {"name": "harmonic phonons by finite displacements in r²SCAN", "program": "Our DFT code for the forces and phonopy 4.13 for the interpolation, with our own scripts for the force constants and sums", "known_error": "In our tests of r²SCAN on insulators without moments, the highest optical frequency at Γ, without any longitudinal shift, was typically 1.3% from the measured one (91 crystals) and the entropy at 298 K 1.2% (62), with nine in ten within about 6 and 4%, but one soft polar mode was 30% too low."}, "notes": ["The force constants are from frozen waves at 8 distinct wavevectors, on a superlattice that is at least 13 Å across.", "The LO–TO splitting is from Born charges and ε∞ found by perturbation theory in our DFT code with r²SCAN.", "The optical frequencies at Γ are without the shift of the longitudinal modes.", "The sums over the modes are given whether or not the crystal survives to each temperature, and leave out anharmonicity and thermal expansion.", "The sums also lack the part of the 4f electrons that are held in the core.", "An instability between the calculated wavevectors could be missed, as could a weak one to a uniform strain.", "The Debye temperature is that of a Debye spectrum with the same mean frequency, and can lie far from the usual one, which rests on the sound waves.", "The dispersion's lines are in the reciprocal axes of the conventional cell, and run from Γ up to the wave that doubles the primitive cell. A point with * is interpolated, which is least sure for the lowest branches, and can make a real mode imaginary. At ζ = 0 the longitudinal modes have their shift for that direction.", "Our tests of these vibrations against measurement had no crystal with a partly filled 4f shell in the core.", "The remaining notes are on the crystal's structure and ground state.", "Nd is calculated as trivalent, with its 4f electrons held in the core, so their moment and levels are left out. Its PAW file is pslibrary's, regenerated with an added f projector that was set by agreement with VASP.", "The gap in r²SCAN is usually too narrow, but the 4f levels that are left out, above all Pr's and Tb's, can really lie inside a wide gap, and make the real one narrower still."], "values": {"has_imaginary_modes": false, "highest_frequency_cm-1": 534, "optical_frequencies_at_gamma_cm-1": [107, 107, 198, 198, 201, 237, 349, 349, 406, 406, 425, 428], "highest_longitudinal_frequency_at_gamma_cm-1": 533, "frequencies_at_zone_boundary_cm-1": {"A": [64, 64, 88, 88, 106, 154, 197, 197, 323, 353, 353, 403, 403, 427, 534], "L": [91, 101, 128, 128, 186, 208, 214, 231, 239, 310, 340, 350, 408, 473, 497], "M": [94, 121, 125, 128, 187, 197, 211, 226, 243, 310, 339, 352, 407, 466, 503]}, "dispersion_cm-1": {"(ζ, 0, 0)": {"ζ = 0": [0, 0, 0, 107, 107, 198, 201, 231, 237, 349, 406, 406, 425, 428, 499], "ζ = 1/8*": [35, 39, 66, 110, 122, 194, 200, 233, 236, 346, 377, 405, 419, 448, 500], "ζ = 1/4": [64, 74, 117, 122, 151, 181, 205, 233, 236, 330, 348, 396, 407, 466, 499], "ζ = 3/8*": [86, 101, 122, 141, 179, 183, 209, 229, 241, 314, 335, 370, 409, 469, 501], "ζ = 1/2": [94, 121, 125, 128, 187, 197, 211, 226, 243, 310, 339, 352, 407, 466, 503]}, "(ζ, ζ, 0)": {"ζ = 0": [0, 0, 0, 107, 107, 198, 201, 231, 237, 349, 406, 406, 425, 428, 499], "ζ = 1/6*": [78, 83, 122, 135, 157, 177, 209, 234, 234, 331, 341, 383, 410, 474, 493], "ζ = 1/4": [104, 112, 126, 160, 176, 183, 219, 229, 238, 310, 331, 355, 418, 483, 483], "ζ = 1/3*": [118, 118, 125, 174, 182, 182, 224, 224, 241, 301, 337, 337, 424, 482, 482], "ζ = 1/2": [94, 121, 125, 128, 187, 197, 211, 226, 243, 310, 339, 352, 407, 466, 503]}, "(0, 0, ζ)": {"ζ = 0": [0, 0, 0, 107, 107, 198, 198, 201, 315, 349, 349, 406, 406, 428, 533], "ζ = 1/8*": [20, 20, 33, 106, 106, 196, 198, 198, 316, 350, 350, 405, 405, 428, 533], "ζ = 1/4*": [39, 39, 64, 101, 101, 183, 197, 197, 319, 351, 351, 404, 404, 428, 534], "ζ = 3/8*": [55, 55, 92, 93, 93, 165, 197, 197, 322, 352, 352, 404, 404, 427, 534], "ζ = 1/2": [64, 64, 88, 88, 106, 154, 197, 197, 323, 353, 353, 403, 403, 427, 534]}}, "density_of_states": {"bin_width_cm-1": 40, "percent_of_modes": [0, 3, 14, 10, 12, 18, 2, 4, 11, 5, 7, 6, 7, 0]}, "mean_frequency_cm-1": 258, "mean_frequency_by_element_cm-1": {"Nd": 142, "O": 388, "S": 229}, "debye_temperature_of_the_mean_frequency_K": 495, "widest_gap_cm-1": 0, "zero_point_energy_meV_per_atom": 48.0, "vibrational_free_energy_meV_per_atom": {"50 K": 48, "100 K": 46, "200 K": 33, "298 K": 11, "600 K": -95, "1000 K": -293}, "vibrational_entropy_J_per_K_mol_atoms": {"50 K": 1.8, "100 K": 6.8, "200 K": 17.1, "298 K": 25.1, "600 K": 41.2, "1000 K": 53.6}, "isochoric_heat_capacity_J_per_K_mol_atoms": {"50 K": 4.2, "100 K": 10.9, "200 K": 18.5, "298 K": 21.5, "600 K": 24.0, "1000 K": 24.6}, "isochoric_specific_heat_at_298_K_J_per_g_K": 0.305, "mean_on_site_force_constant_N_per_m": {"Nd": 205, "O": 149, "S": 104}, "rms_displacement_along_one_axis_at_298_K_Å": {"Nd": 0.065, "O": 0.078, "S": 0.078}, "rms_displacement_along_one_axis_at_0_K_Å": {"Nd": 0.031, "O": 0.055, "S": 0.049}, "rms_displacement_by_axis_at_298_K_Å": {"Nd": {"c": 0.066, "perpendicular to c": 0.065}, "O": {"c": 0.077, "perpendicular to c": 0.078}, "S": {"c": 0.073, "perpendicular to c": 0.08}}}, "structure": {"cell": {"a": 3.971, "c": 6.836}, "sites": [["Nd", "2d", "1/3", "2/3", 0.2808], ["O", "2d", "1/3", "2/3", 0.629], ["S", "1a", 0, 0, 0]], "relaxed_in": "r²SCAN", "starting_structure": "a measured one from the Crystallography Open Database"}, "ground_state": {"method": "r²SCAN", "program": "our DFT code", "energy_above_hull_meV_per_atom": 0, "magnetic_order_without_4f_moments": "none"}, "notes_on_the_results": {"notes": ["The zone's boundary is listed only where a wave doubles the cell. The softest mode there has 92% of its kinetic energy on Nd, and moves the atoms mostly perpendicular to c. Nd moves furthest.", "The spectrum has no gap wider than 6 cm⁻¹."]}, "run_times": {"this_property": ["Our DFT code, r²SCAN single point, 22 runs: from 7 s (5 atoms, 192 k-points) to 36 s (10 atoms, 96 k-points) on 4 vCPUs (AMD EPYC), summing to 8.2 min.", "Our DFT code, r²SCAN single point, 19 runs (20 atoms, 48 k-points): 17 to 23 s each on 16 vCPUs (AMD EPYC), summing to 6.2 min.", "Our DFT code, r²SCAN DFPT permittivity and Born charges with their ground state (5 atoms, 144 k-points, 144-point k-mesh for the field's response in a reduced basis, 600-point k-mesh for the sum of the electric susceptibility): 58 s on 4 vCPUs (AMD EPYC).", "phonopy, phonon spectrum and thermal properties from given force constants (5 atoms): 2 s on 4 vCPUs (AMD EPYC).", "phonopy, phonon density of states from given force constants (5 atoms): 2 s on 4 vCPUs (AMD EPYC).", "phonopy, phonon dispersion from given force constants (5 atoms): 2 s on 4 vCPUs (AMD EPYC).", "Together these used 2.3 vCPU-hours."]}}